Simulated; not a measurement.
{"formula": "Sb2S3", "space_group": "C2/m", "property": "point defect", "of": {"defect": "N on S's site", "site": ["S", "4i", 0.2925, 0, 0.3682]}, "method": {"name": "r²SCAN+rVV10 supercell at one k-point, searched from several starting structures in PBEsol, corrected for its size, and set against HSE06's band edges", "program": "VASP 6.6.1, with our DFT code for the band edges and the permittivity, and pydefect 0.10.1 for the correction", "known_error": "Twenty-four acceptors' levels were 0.26 eV from measured ones on average, and mostly too deep; formation energies were 0.5 eV off for Schottky and Frenkel pairs, nearly all in halides, and a like calculation of neutral oxygen vacancies was 0.8 eV off."}, "notes": ["N₂ is taken as no richer than at 1000 K and 1 bar, and all else is at 0 K.", "The remaining notes are on the crystal's structure and ground state.", "The gap in r²SCAN+rVV10 is typically 20 to 30% too narrow, by our tests."], "caution": "Some of these results are doubtful; see the notes after them.", "values": {"host_band_gap_eV": 1.61, "stable_charges": [1, -1], "further_charges_may_be_stable": true, "transition_levels": [{"charges": "+1/-1", "above_valence_band_eV": 0.1, "below_conduction_band_eV": 1.51}], "formation_energy_with_fermi_level_at_valence_band_top_eV": {"+1": 2.88, "-1": 3.07}, "formation_energy_with_fermi_level_in_mid_gap_eV": 2.26, "growth_for_these_energies": {"favours_the_defect": "most", "chemical_potentials_from_elements_at_0_K_eV": {"N": -1.03, "S": -0.39}, "in_equilibrium_with": ["N₂ gas at 1000 K and 1 bar", "solid SbS (structure by analogy)"]}}, "structure": {"cell": {"a": 13.762, "b": 3.805, "c": 11.176, "beta": 80.95}, "sites": [["Sb", "4i", 0.1284, 0, 0.4894], ["Sb", "4i", 0.2847, 0, 0.8319], ["S", "4i", 0.1342, 0, 1.0729], ["S", "4i", 0.2925, 0, 0.3682], ["S", "4i", 0.4263, 0, 0.6556]], "relaxed_in": "r²SCAN+rVV10", "starting_structure": "a guess, made by putting other elements into a known structure and scaling its cell"}, "ground_state": {"method": "r²SCAN+rVV10", "program": "our DFT code", "energy_above_hull_meV_per_atom": 50, "magnetic_order": "none"}, "notes_on_the_results": {"notes": ["Charges from +1 to −1 were calculated, in a supercell of 50 atoms whose images lie 11.2 Å apart. There, at one mean-value k-point, away from Γ, VASP relaxed twelve defect structures with PBEsol, and then, with r²SCAN+rVV10, the best at each charge that the defect held. A relaxation stops, often at its first step in the second functional, once it is predicted to gain under 4 meV more in the first or 8 meV in the second, and that gain is counted. One that runs out of steps may have up to 50 meV left. The size correction (after Kumagai and Oba) uses a static permittivity of 9 to 70 by axis. Of three sites it is on the one that is lowest at a charge of −1, by 0.03 and 0.05 eV in PBEsol. Its other charges were started only there, and on another site its levels may differ.", "Aligned by the mean electrostatic potential, HSE06's valence-band top lies 0.23 eV below r²SCAN+rVV10's, and its conduction-band bottom 0.16 eV above r²SCAN+rVV10's, whose gap is 1.21 eV with the supercell's settings. These values leave out spin–orbit coupling, which narrows the ground state's gap by 0.04 eV. Unless it is said below, a deep level stays put while those edges move, so its depth changes by that edge's shift.", "The level (+1/−1) is where those two charges cross, but the charge 0 may be stable between them, since the search for a trapped hole found only one that has at most a quarter of its orbital on any one atom, and whose depth this method can't give. The charge of +1 may not be stable at all, since the state at a charge of 0 may lie lower.", "At a charge of −1, it has 3 Sb at 2.08 to 2.14 Å, where S had 3 Sb at 2.44 to 2.81 Å, and lies 0.6 Å off the site. At a charge of +1, it has 1 S at 1.78 Å and 3 Sb at 2.15 to 2.49 Å, where S had 3 Sb at 2.44 to 2.81 Å, and lies 1.4 Å off the site.", "These further numbers aren't settled. At a charge of 0 the search for a trapped hole found one that is bound by 0.11 eV, but only 24% of it lies on its leading atom. The distortion that traps the hole costs 0.43 eV, so that its light would peak at 1.07 eV.", "The level (+1/−1) lies so near the valence-band top that the charge +1 may not be stable. Only the nearest neighbours are listed, so longer bonds may be left out.", "The remaining notes are on the crystal's structure and ground state.", "The crystal's relaxation moved far from the starting structure.", "Started from a learned potential's guess instead, DFT relaxes the crystal into another form, with space group C2/m and 26.08 Å³ per atom, which is 12 meV per atom lower.", "The crystal lies 50 meV per atom above another structure of this formula, one from the Materials Project in space group Pnma."]}, "run_times": {"this_property": ["Our DFT code, r²SCAN single point, 2 runs (10 atoms): 7 s (36 k-points) and 14 s (144 k-points) on 4 vCPUs (AMD EPYC).", "Our DFT code, r²SCAN single point with band energies (10 atoms, 36 k-points, bands at 98 k-points): 6 s on 16 vCPUs (AMD EPYC).", "Our DFT code, r²SCAN single point with band energies, 2 runs (10 atoms, 36 k-points): 9 s (bands at 15 k-points) and 12 s (bands at 31 k-points) on 4 vCPUs (AMD EPYC).", "Our DFT code, HSE06 single point with band energies (10 atoms, 60 k-points, bands at 3 k-points): 2.5 min on 16 vCPUs (AMD EPYC).", "Our DFT code, r²SCAN single point with band energies (10 atoms, 96 k-points, bands at 4 k-points): 12 s on 4 vCPUs (Intel Xeon).", "Our DFT code, r²SCAN DFPT Γ-point phonons, permittivity and Born charges with their ground state (10 atoms, 96 k-points, further k-points of its own for the field's response): 47 s on 16 vCPUs (AMD EPYC).", "Our DFT code, r²SCAN DFPT Γ-point phonons with their ground state (10 atoms, 405 k-points): 82 s on 16 vCPUs (AMD EPYC).", "pydefect, finite-size charge corrections, 17 runs: 2 to 5 s each on 4 vCPUs (AMD EPYC), summing to 50 s.", "Its runs, timed or not, include those on the perfect crystal, and any on an element, but not those behind its hull of competing phases."]}}